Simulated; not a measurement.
{"material": "amorphous Si₈₀B₂₀ oxynitride with 72% N", "nominal_atomic_percent": {"B": 8.34, "N": 41.96, "O": 16.32, "Si": 33.37}, "how_its_cells_were_made": "The learned potential PET-MAD-S 1.6 cooled 6 melts of about 102 atoms (starting temperature 4000 to 4300 K) at 110 to 120 K/ps, with its pressure corrected to DFT's, to 45% of their starting temperature, and then to 300 K in a few ps. VASP, in r²SCAN+rVV10 without spin, then relaxed each glass's atoms and volume at 0 K. Springs kept the hot anions from pairing. So fast a quench leaves more disorder than a real glass has, and the composition may really crystallise or unmix.", "cell": "Number 6 of 6. One cell's values scatter about the glass's.", "atoms_in_the_cell": {"B": 9, "N": 43, "O": 17, "Si": 34}, "structure": {"method": "A learned potential's quench, last relaxed in r²SCAN+rVV10 by our DFT code.", "cubic_cell_side_angstrom": 10.445, "positions_angstrom": {"B": [[7.02, 4.66, 1.45], [5.84, 2.4, 2.18], [9.7, 1.7, 9.67], [4.2, 1.69, 5.9], [9.55, 4.7, 4.15], [10.42, 9.68, 5.69], [7.17, 0.55, 2.84], [0.77, 8.35, 2.55], [6.2, 9.45, 1.13]], "N": [[4.77, 9.57, 1.21], [10.23, 1.62, 2.42], [1.21, 2.71, 6.98], [0.28, 4.58, 0.64], [4.33, 6.96, 2.13], [5.8, 7.36, 7.66], [1.1, 9.02, 9.68], [6.14, 3.6, 5.52], [10.06, 0.54, 6.15], [4.16, 8.68, 6.48], [8.22, 10.3, 3.55], [2.65, 3.89, 9.03], [8.94, 3.24, 6.73], [7.96, 5.28, 0.4], [2.04, 7.36, 7.4], [8.86, 2.61, 10.31], [6.81, 5.61, 2.55], [6.64, 1.77, 3.32], [6.44, 8.04, 0.59], [4.51, 1.77, 1.98], [1.89, 5.59, 2.57], [3.34, 4.67, 6.41], [1.77, 6.34, 9.97], [3.84, 8.07, 9.54], [2.22, 0.33, 1.78], [6.42, 3.42, 1.45], [0.3, 9.54, 3.14], [2.08, 2.8, 2.6], [8.42, 5.15, 4.95], [9.59, 5.52, 2.98], [1.5, 9.6, 5.48], [2.16, 8.29, 2.94], [7.42, 1.18, 6.3], [3.8, 1.97, 7.25], [4.14, 4.8, 3.53], [0.65, 1.41, 10.14], [5.49, 6.53, 4.83], [0.13, 7.53, 1.55], [5.21, 0.8, 5.55], [5.48, 10.28, 8.19], [6.78, 8.99, 5.74], [3.3, 0.63, 9.82], [3.83, 2.58, 4.79]], "O": [[6.96, 0.06, 1.55], [5.02, 2.56, 9.47], [2.53, 6.93, 5.04], [10.35, 4.46, 8.72], [1.78, 0.27, 7.74], [8.97, 7.72, 9.87], [5.16, 5.17, 9.3], [9.51, 8.69, 5.47], [7.22, 5.13, 7.52], [9.46, 9.88, 0.91], [7.95, 7.71, 3.68], [1.4, 1.51, 4.69], [10.38, 3.64, 4.41], [3.71, 4.25, 0.89], [3.37, 0.16, 3.94], [9.27, 1.08, 8.5], [0.69, 5.26, 6.43]], "Si": [[4.46, 1.21, 8.68], [8.08, 6.13, 3.55], [5.33, 6.06, 3.23], [3.47, 1.71, 3.36], [4.76, 8.65, 8.18], [3.77, 0.48, 1.05], [1.13, 1.56, 1.34], [1.32, 4.82, 9.69], [2.97, 4.31, 2.32], [7.61, 4.29, 6.18], [10.16, 8.55, 0.22], [4.64, 7.95, 0.71], [2.15, 7.69, 9.14], [5.6, 7.74, 5.95], [4.21, 3.95, 9.82], [6.24, 10.41, 6.58], [8.91, 1.5, 6.96], [9.23, 4.19, 10.34], [6.33, 6.02, 8.52], [0.36, 5.84, 1.83], [2.17, 5.94, 6.4], [7.59, 6.96, 10.29], [6.42, 1.94, 5.04], [1.23, 1.02, 6.35], [0.66, 2.47, 3.63], [2.53, 8.39, 6.12], [2.88, 6.84, 3.14], [8.11, 8.98, 4.66], [1.96, 9.89, 3.52], [2.75, 3.32, 7.4], [9.54, 0.01, 2.46], [0.02, 3.9, 7.09], [4.47, 4.16, 5.12], [1.66, 0.2, 9.36]]}}, "density": {"method": "The volume that VASP's r²SCAN+rVV10 gave after the learned potential's quench.", "known_error": "It was 4% from the measured density (root mean square) in 45 oxide glasses and dense films.", "g_per_cm3": 2.81}, "thermal_conductivity": {"method": "Calculated by the harmonic theory of Allen and Feldman, in r²SCAN+rVV10 without spin, by our plane-wave PAW DFT code. That relaxed the cell's atoms again at its volume, to 0.003 eV/Å, and found its force constants by perturbation theory, at 500 eV and Γ. They were interpolated to 4×4×4 wavevectors. The long-ranged forces of the Born charges are left out in this cell, where the filled and empty levels at that k-point, which may be a defect's, lie within 0.5 eV, and the levels there are smeared by 0.05 eV. A mode's diffusivity sums its couplings to the others by the heat flux, and we gave that sum's delta function a Gaussian's standard deviation of 1.8 meV, which is four spacings of the lower half of the modes. The modes have Bose–Einstein statistics, and the structure is frozen at every temperature. Anharmonicity, the long free paths of sound waves, any electrons' heat and a film's interfaces are left out.", "known_error": "It usually reads low, and it failed its check on films. For about 55 bulk oxide glasses at room temperature, it gave a median 0.8 of the measured value, and 0.65 to 1.1 for eight in ten. About a quarter of those were measured as diffusivities, which we multiplied by our own heat capacities. For 19 oxide and nitride films the median was 0.8 too, but that range was 0.5 to 1.6, and it predicted the changes between one laboratory's films no better than assuming none. In–Zn and In–Ga–Zn oxides read 0.45 to 0.75, and no oxide of Hf or Zr could be checked. Other temperatures are nearly unchecked, and the cold values can be much lower still, as Si₃N₄'s was at 100 K.", "at_300_k_w_per_m_k": 1.23, "along_x_y_and_z_at_300_k_w_per_m_k": [1.21, 1.29, 1.18], "by_temperature_w_per_m_k": {"100 K": 0.469, "150 K": 0.749, "200 K": 0.96, "250 K": 1.11, "300 K": 1.23, "400 K": 1.37, "500 K": 1.46, "600 K": 1.51}}, "run_times": ["r²SCAN+rVV10 relaxation, perturbation theory and Allen–Feldman sums in our DFT code (103 atoms): 402 s on 16 vCPUs (AMD EPYC)."]}